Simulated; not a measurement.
{"formula": "Na3CrH7", "space_group": "Cm", "property": "Bader charges", "method": {"name": "r²SCAN, with Bader's analysis of the density", "program": "our DFT code", "known_error": "In our tests on over 100 crystals, our DFT code's and VASP's mean charges of an element differed by 0.01 e in the median, and by about 0.3 e at most, in perchlorates, where our DFT code's match a calculation with all the electrons."}, "notes": ["Sites are numbered by element in the order of the structure's list, and are given only where an element's atoms differ by 0.05 e or more.", "A Bader charge is not an oxidation state: in a salt it's usually smaller, and in an alloy it also counts how the atoms share the space.", "Our own script averages the atoms' charges, and gives any maximum of the density on a bond between two like atoms of a non-metal or metalloid to those atoms.", "The remaining notes are on the crystal's structure and ground state.", "r²SCAN can choose the wrong magnetic order, or give one to a crystal that really has none."], "caution": "The crystal's structure or ground state is in some doubt; see the notes after the results.", "values": {"mean_charges_e": {"Na": 0.85, "Cr": 1.24, "H": -0.54}, "charges_of_unlike_sites_e": {"H1": -0.55, "H2": -0.62, "H3": -0.63, "H4": -0.48, "H5": -0.52}, "mean_basin_volumes_Å3": {"Na": 9.4, "Cr": 10.0, "H": 10.5}}, "structure": {"cell": {"a": 7.519, "b": 7.734, "c": 5.337, "beta": 133.93}, "sites": [["Na", "2a", 0, 0, 0], ["Na", "4b", 0.0214, 0.2566, 0.5096], ["Cr", "2a", 0.5173, 0, 0.9888], ["H", "2a", 0.259, 0, 0.9118], ["H", "2a", 0.3348, 0, 0.5474], ["H", "2a", 0.7008, 0, 0.4322], ["H", "4b", 0.2159, 0.3818, 0.0313], ["H", "4b", 0.4514, 0.2071, 0.9722]], "relaxed_in": "r²SCAN", "starting_structure": "a calculated one from the Alexandria database"}, "ground_state": {"method": "r²SCAN", "program": "our DFT code", "energy_above_hull_meV_per_atom": 34, "magnetic_order": "antiferromagnetic"}, "notes_on_the_results": {"notes": ["The remaining notes are on the crystal's structure and ground state.", "Another structure of this formula, one built by analogy with a form of Na₃RuH₇, in space group P4_2/mnm, lies 18 meV per atom below the crystal.", "Without a U, the gap in r²SCAN of a compound with moments on an open d shell can be several times too narrow."]}, "run_times": {"this_property": ["Our DFT code, r²SCAN single point with Bader charges (22 atoms, 180 k-points, spin-polarised): 30 s on 16 vCPUs (Intel Xeon)."]}}